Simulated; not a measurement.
{"formula": "KNa2RhH6", "space_group": "P-3m1", "property": "band gap", "method": {"name": "HSE06, without phonons or spin–orbit coupling, but for the values that name the coupling", "program": "dft", "known_error": "In our tests on 13 compounds of Ru, Rh or Os without moments, to which it gave under 2.3 eV, HSE06's gap was always wider than the measured one, by 0.35 eV on average."}, "notes": ["If this gap lies between the filled and the empty d levels of Rh, excitations within that shell can absorb light far below it.", "The change that spin–orbit coupling makes to the gap is from HSE06 made self-consistent with it."], "structure": {"cell": {"a": 5.291, "c": 6.616}, "sites": [["K", "1a", 0, 0, 0], ["Na", "2d", "1/3", "2/3", 0.4277], ["Rh", "1b", 0, 0, 0.5], ["H", "6i", 0.1453, 0.8547, 0.6504]], "relaxed_in": "r²SCAN", "starting_structure": "a calculated one from the Alexandria database"}, "values": {"band_gap_eV": 3.88, "gap_type": "direct", "valence_top_at": "Γ", "conduction_bottom_at": "Γ", "least_direct_gap_eV": 3.88, "band_gap_with_spin_orbit_eV": 3.82, "least_direct_gap_with_spin_orbit_eV": 3.82}, "ground_state": {"method": "r²SCAN", "program": "dft", "energy_above_hull_meV_per_atom": 36, "band_gap_eV": 3.11, "magnetic_order": "none"}, "run_times": {"this_property": ["HSE06 single point with band energies (10 atoms, 36 k-points, bands at 3 k-points): 14 s on 16 vCPUs (Intel Xeon).", "r²SCAN+SOC single point with band energies (10 atoms, 36 k-points, with a search for the band edges over many further k-points): 11 s on 16 vCPUs (Intel Xeon).", "HSE06+SOC single point with band energies (10 atoms, 36 k-points, bands at 1 k-point): 59 s on 16 vCPUs (Intel Xeon).", "Together these used 22 vCPU-minutes."]}}